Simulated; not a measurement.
{"formula": "WS2", "space_group": "P6_3/mmc", "property": "point defect", "of": {"defect": "N on S's site"}, "method": {"name": "r²SCAN+rVV10 supercell at one k-point, searched from several starting structures in PBEsol, corrected for its size, and set against HSE06's band edges, with the energies of the states that are stable or nearly so from a larger supercell of 114 atoms", "program": "VASP 6.6.1, with our DFT code for the band edges and the permittivity, and pydefect 0.10.1 for the correction", "known_error": "Twenty-four acceptors' levels were 0.26 eV from measured ones on average, and mostly too deep; formation energies were 0.5 eV off for Schottky and Frenkel pairs, nearly all in halides, and a like calculation of neutral oxygen vacancies was 0.8 eV off; those tests had no larger supercell, with which 21 acceptors' error fell from 0.22 to 0.16 eV."}, "notes": ["Charges from +1 to −1 were calculated, in a supercell of 54 atoms whose images lie 9.5 Å apart. There, at one mean-value k-point, away from Γ, VASP relaxed eight defect structures with PBEsol, and then, with r²SCAN+rVV10, the best at each charge that the defect held. A relaxation stops, often at its first step in the second functional, once it is predicted to gain under 4 meV more in the first or 8 meV in the second, and that gain is counted. One that runs out of steps may have up to 50 meV left. The size correction (after Kumagai and Oba) uses a static permittivity of 5.4 to 13.3 by axis.", "N₂ is taken as no richer than at 1000 K and 1 bar, and all else is at 0 K.", "The remaining notes are on the crystal's structure and ground state.", "The gap in r²SCAN+rVV10 is typically 20 to 30% too narrow, by our tests."], "caution": "Some of these results are doubtful; see the notes after them.", "structure": {"cell": {"a": 3.17, "c": 12.492}, "sites": [["W", "2c", "1/3", "2/3", 0.25], ["S", "4f", "1/3", "2/3", 0.6249]], "relaxed_in": "r²SCAN+rVV10", "starting_structure": "a measured one from the Crystallography Open Database"}, "values": {"host_band_gap_eV": 1.58, "stable_charges": [0, -1], "transition_levels": [{"charges": "0/-1", "above_valence_band_eV": 0.16, "below_conduction_band_eV": 1.42, "kind": "probably a shallow acceptor"}], "formation_energy_with_fermi_level_at_valence_band_top_eV": {"0": 1.49, "-1": 1.65}, "formation_energy_with_fermi_level_in_mid_gap_eV": 0.86, "growth_for_these_energies": {"favours_the_defect": "most", "chemical_potentials_from_elements_at_0_K_eV": {"N": -1.03, "S": -1.36}, "in_equilibrium_with": ["N₂ gas at 1000 K and 1 bar", "solid WN from OQMD"]}, "unpaired_electrons": {"0": 1, "-1": 0}}, "ground_state": {"method": "r²SCAN+rVV10", "program": "our DFT code", "energy_above_hull_meV_per_atom": 0, "magnetic_order": "none"}, "notes_on_the_results": {"notes": ["Aligned by the mean electrostatic potential, HSE06's valence-band top lies 0.23 eV below r²SCAN+rVV10's, and its conduction-band bottom 0.20 eV above r²SCAN+rVV10's, whose gap is 1.15 eV with the supercell's settings. These values leave out spin–orbit coupling, which narrows the ground state's gap by 0.05 eV. Unless it is said below, a deep level stays put while those edges move, so its depth changes by that edge's shift.", "With r²SCAN+rVV10, VASP also relaxed the states that are stable or nearly so in a larger supercell, of 114 atoms whose images lie 13.8 Å apart, and corrected them likewise. That changed their energies by +0.02 eV at 0 and −0.08 eV at −1. The results include those changes, while the structures, the relaxation that follows a capture and any other state's energy are the first cell's. Counting from the valence-band top, the first cell alone gave (0/−1) at 0.26 eV. A still larger cell might move (0/−1) by up to as much again, either way.", "At a charge of 0 the hole has a wide orbital made of the band's own states, so that hole's energy is counted from the valence-band top, and moves with it from r²SCAN to HSE06.", "At a charge of −1, it has 3 W at 2.03 Å, where S had 3 W at 2.41 Å, and lies 0.5 Å off the site. At a charge of 0, with one unpaired electron and 53% of the atoms' spin on one N and three W, it has 3 W at 2.02 Å, where S had 3 W at 2.41 Å, and lies 0.5 Å off the site.", "The following capture's numbers are only for information, and aren't settled, since a carrier has a wide orbital, which so small a cell confines. At a charge of 0 the defect can capture an electron from the conduction-band bottom, which frees 1.42 eV. The atoms then move, by 0.5 amu^½ Å in mass-weighted distance, and give 0.03 eV to phonons, so the emission peaks at 1.39 eV. They relax too little within the cell for the phonons' energy to be told from noise, but by a classical estimate the band is 0.10 eV wide at half its height at 300 K. As it came, that energy is 55 meV, for a Huang–Rhys factor of 0.6, which is only for information. The two states' parabolas cross 14.7 eV up, which is the classical barrier to capture without light. Any error in HSE06's gap passes into these energies.", "These further numbers aren't settled. At a charge of 0 the search for a trapped hole found one that is bound by 0.48 eV, but only 12% of it lies on its leading atom. The distortion that traps the hole costs 0.09 eV, so that its light would peak at 1.00 eV.", "The level (0/−1) is probably shallow, since nearly all of its depth is the correction for the cell's size. Only the nearest neighbours are listed, so longer bonds may be left out."]}, "run_times": {"this_property": ["Our DFT code, r²SCAN single point, 2 runs (6 atoms): 5 s (98 k-points) and 5 s (432 k-points) on 4 vCPUs (AMD EPYC).", "Our DFT code, r²SCAN single point with band energies, 4 runs (6 atoms): from 4 s (98 k-points, bands at 7 k-points) to 5 s (98 k-points, bands at 21 k-points) on 4 vCPUs (AMD EPYC), summing to 18 s.", "Our DFT code, HSE06 single point with band energies (6 atoms, 243 k-points, bands at 4 k-points): 33 s on 16 vCPUs (AMD EPYC).", "Our DFT code, r²SCAN DFPT Γ-point phonons, permittivity and Born charges with their ground state (6 atoms, 243 k-points, 243-point k-mesh for the density and further k-points of its own for the field's response): 18 s on 16 vCPUs (AMD EPYC).", "pydefect, finite-size charge corrections, 15 runs: 2 to 4 s each on 4 vCPUs, summing to 39 s.", "Its runs, timed or not, include those on the perfect crystal, and any on an element, but not those behind its hull of competing phases."]}}